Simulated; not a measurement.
{"formula": "C10H11BrN4", "space_group": "P-1", "property": "refractive index and optical absorption", "method": {"name": "r²SCAN+rVV10 by independent particles, moved to HSE06's gap, without excitons, local fields, phonons or spin–orbit coupling", "program": "dft", "known_error": "In our tests on three crystals of molecules or rare-gas atoms the refractive index was 6 to 9% too high, partly because their relaxed cells are denser than the measured ones."}, "notes": ["Local fields, which are strong in a molecule or a molecular ion, would lower the index most along its bonds, and can halve the birefringence.", "The onsets rest on HSE06's gap, which is too narrow in such crystals, and leave out excitons, which lower a real edge and so take back much of that error, or reverse it. In our two tests, that gap lay 0.3 and 0.4 eV above the measured edge of absorption.", "Coordinates of k are in the reciprocal axes of the conventional cell.", "The remaining notes are on the crystal's structure and ground state.", "In a crystal of molecules, the gap in r²SCAN+rVV10 was typically 35 to 45% narrower than by G₀W₀ in our tests."], "values": {"refractive_index_at_long_wavelengths": 1.77, "electronic_permittivity": 3.12, "refractive_index_at_589_nm": 1.81, "refractive_index_at_589_nm_by_polarisation": {"at 33° from b": 1.54, "nearly perpendicular to the bc plane": 1.84, "at 37° from c": 2.02}, "birefringence_at_long_wavelengths": 0.415, "birefringence_at_589_nm": 0.473, "abbe_number": 23, "onset_of_direct_absorption_at_1_per_μm_eV": 4.41, "onset_above_band_gap_eV": 0.1, "onset_of_direct_absorption_at_10_per_μm_eV": 4.47, "direct_absorption_at_589_nm_per_μm": 0, "efficiency_of_an_ideal_solar_cell_0.5_μm_thick_by_direct_absorption_percent": 0.0}, "structure": {"cell": {"a": 5.583, "b": 9.477, "c": 10.036, "alpha": 85.72, "beta": 85.36, "gamma": 84.38}, "sites": [["C", "2i", 0.0143, 0.3719, 0.3049], ["C", "2i", 0.1608, 0.0497, 0.7358], ["C", "2i", 0.1589, 0.5538, 0.7906], ["C", "2i", 0.1743, 0.9535, 0.8464], ["C", "2i", 0.2883, 0.4176, 0.7391], ["C", "2i", 0.3613, 0.2646, 0.9496], ["C", "2i", 0.3676, 0.0692, 0.6527], ["C", "2i", 0.3987, 0.8839, 0.8739], ["C", "2i", 0.419, 0.0089, 0.3146], ["C", "2i", 0.4283, 0.7887, 0.9936], ["H", "2i", -0.0085, 0.1105, 0.7162], ["H", "2i", 0.015, 0.9346, 0.9113], ["H", "2i", 0.0505, 0.5275, 0.8836], ["H", "2i", 0.1118, 0.2769, 0.2656], ["H", "2i", 0.1384, 0.4428, 0.3357], ["H", "2i", 0.1569, 0.3477, 0.7138], ["H", "2i", 0.1724, 0.2519, 0.9742], ["H", "2i", 0.2549, -0.0001, 0.3794], ["H", "2i", 0.2899, 0.6247, 0.8145], ["H", "2i", 0.3647, 0.1429, 0.5648], ["H", "2i", 0.409, 0.4393, 0.6505], ["N", "2i", 0.2392, 0.7403, 0.0724], ["N", "2i", 0.3214, 0.6614, 0.174], ["N", "2i", 0.4001, 0.0976, 0.2059], ["N", "2i", 0.4363, 0.3412, 0.8386], ["Br", "2i", 0.1573, 0.6966, 0.5253]], "relaxed_in": "r²SCAN+rVV10", "starting_structure": "a measured one from the Crystallography Open Database"}, "ground_state": {"method": "r²SCAN+rVV10", "program": "dft", "energy_above_hull_meV_per_atom": 274, "magnetic_order": "none"}, "notes_on_the_results": {"notes": ["Every transition is moved up by 0.75 eV, which makes the least direct gap 4.41 eV, as in HSE06. The band gap in HSE06 is 4.31 eV, and without phonons nothing is absorbed between the two.", "The transition across r²SCAN+rVV10's least direct gap, at a point near k = (−0.05, 0.08, 0.17), is weak: its Kane energy 2|p|²/m is 0.11 eV, as a mean over polarisations. The first transition at that point whose mean Kane energy is 1 eV or more lies 0.26 eV higher. But absorption is strong just above that gap, so the transition across the least direct gap doesn't describe the edge.", "Some polarisation reaches 1 per μm at 4.41 eV, and at 4.76 eV all of them do, a spread of 0.35 eV. The first polarisation lies at 32° from c and the last at 34° from b, 82° apart.", "Up to 11 eV, the mean ε₂, smoothed by 0.1 eV, has 6 peaks, of which the lowest in energy and the most prominent are 3.5 at 4.8 eV, 2.8 at 5.6 eV, 3.6 at 6.3 eV and 2.7 at 8.7 eV."]}, "run_times": {"this_property": ["HSE06 single point with band energies (52 atoms, 12 k-points, bands at 5 k-points): 33 s on 16 vCPUs (Intel Xeon).", "r²SCAN+rVV10 single point with independent-particle optics (52 atoms, 40 k-points, 205 bands, k·p interpolation between the k-points): 26 s on 16 vCPUs (AMD EPYC).", "r²SCAN+rVV10 single point with independent-particle optics (52 atoms, 40 k-points, 1 k-point for the optics, 79 empty bands): 25 s on 16 vCPUs (Intel Xeon).", "Together these used 22 vCPU-minutes."]}}